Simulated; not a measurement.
{"formula": "Cr5Ge3", "space_group": "I4/mcm", "property": "relaxed structure and ground state", "method": {"name": "PBE0", "program": "dft", "in_general": "The crystal is relaxed with density functional theory in a plane-wave PAW code, using PBE0, a hybrid functional with a quarter of exact exchange, with spin. DFT starts from a learned potential's guess (PET-MAD or PET-OMat) where that lies near the starting structure, and from the starting structure too where the guess goes far. A few collinear magnetic orders are tried wherever a moment survives, and the relaxation keeps the starting symmetry unless such an order lowers it. All this is at 0 K, for perfectly ordered crystals, without zero-point energy, spin–orbit coupling, a Hubbard U or long-range dispersion forces. Here r²SCAN relaxes each crystal first and searches its magnetic orders. PBE0 then relaxes it again on a coarser k-mesh, and its energy is corrected to the usual mesh by the change that r²SCAN shows between the two. In HSE06, where we tested it, that leaves an error of about 2 meV per atom in an insulator, and up to 20 in a metal. Where both functionals give a crystal no moments and a gap of over 0.15 eV, and r²SCAN shows that the coarser mesh displaces its structure, that is corrected in the same way.", "caveats": ["In a magnetic alloy or element, PBE0 has several states of the d orbitals, and one of lower symmetry may lie below this one. In our tests in HSE06 one did in four of eight such metals, by 0.04 to 0.21 eV per atom."]}, "notes": ["In a magnetic alloy or element, PBE0 has several states of the d orbitals, and one of lower symmetry may lie below this one. In our tests in HSE06 one did in four of eight such metals, by 0.04 to 0.21 eV per atom.", "PBE0 began from r²SCAN's result, and ran on a coarser k-mesh. Its energy is corrected to the usual mesh by the change that r²SCAN shows between the two, which in a metal leaves it uncertain by 5 to 20 meV per atom."], "caution": "Some of these results are doubtful; see the notes after them.", "values": {"volume_Å3_per_atom": 15.72, "density_g_per_cm3": 6.31, "formation_energy_eV_per_atom": -0.049, "band_gap_eV": 0.0, "magnetic_order": "antiferromagnetic", "net_spin_moment_μB_per_formula_unit": 0.0, "largest_atomic_spin_moment_μB": 3.57}, "structure": {"cell": {"a": 10.042, "c": 4.99}, "sites": [["Cr", "4b", 0, 0.5, 0.25], ["Cr", "16k", 0.077, 0.2309, 0], ["Ge", "4a", 0, 0, 0.25], ["Ge", "8h", 0.1676, 0.6676, 0]], "relaxed_in": "PBE0", "starting_structure": "a calculated one from the Materials Project", "before_relaxation": {"space_group": "I4/mcm", "cell": {"a": 9.321, "c": 4.717}, "sites": [["Cr", "4b", 0, 0.5, 0.25], ["Cr", "16k", 0.0782, 0.2351, 0], ["Ge", "4a", 0, 0, 0.25], ["Ge", "8h", 0.1666, 0.6666, 0]]}}, "notes_on_the_results": {"notes": ["Relaxed Cr₅Ge₃: space group I4/mcm, 16 atoms in the primitive cell, 15.72 Å³ per atom, 6.31 g/cm³", "Neighbours: Cr1 has 10 Cr (2 at 2.49 and 8 at 3.07 Å) and 4 Ge at 2.69 Å. Cr2 has 6 Ge at 2.64 to 2.84 Å and 5 Cr (1 at 2.73, 2 at 2.93 and 2 at 3.07 Å). Ge1 has 2 Ge at 2.49 Å (180° apart) and 8 Cr at 2.74 Å. Ge2 has 10 Cr at 2.64 to 2.84 Å.", "Formation energy: −0.049 eV per atom, from antiferromagnetic bcc Cr (space group Im-3m) and Ge (space group Fd-3m).", "Magnetism: antiferromagnetic, with no net moment. Spins are opposed in all of the Cr1–Cr1 pairs at 2.49 Å and in all of the Cr2–Cr2 pairs at 2.73 Å. The moments within atomic spheres, whose radii are about 0.4 of each atom's shortest bond and so grow with it, are Cr1 ±3.45, Cr2 ±3.56 μB. This order is the lowest that a search in r²SCAN found from 83 collinear starts.", "This state shifts atoms by up to 0.07 Å, which is averaged out in the structure above.", "r²SCAN had relaxed the crystal to 14.71 Å³ per atom.", "Band gap (PBE0): none, so it is a metal."]}, "run_times": {"this_calculation": ["r²SCAN single point (16 atoms, 45 k-points, spin-polarised): 3.7 min on 4 vCPUs (Intel Xeon).", "r²SCAN single point, 3 runs (spin-polarised, light settings): from 3.0 min (16 atoms, 160 k-points) to 15 min (32 atoms, 80 k-points) on 16 vCPUs, summing to 22 min.", "r²SCAN relaxation, 11 runs (spin-polarised): from 13 s (16 atoms, 160 k-points, 2 steps) to 3.1 min (32 atoms, 75 k-points, 9 steps) on 16 vCPUs (AMD EPYC), summing to 13 min.", "r²SCAN single point, 10 runs (16 atoms, spin-polarised): from 17 s (45 k-points) to 71 s (160 k-points, light settings) on 4 vCPUs, summing to 5.5 min.", "r²SCAN single point, 78 runs (spin-polarised): from 8 s (16 atoms, 160 k-points, light settings) to 1.7 min (32 atoms, 216 k-points) on 16 vCPUs, summing to 33 min.", "r²SCAN single point, with its SCF unconverged, 2 runs (16 atoms, spin-polarised, light settings): 2.4 min (160 k-points) and 4.3 min (192 k-points) on 4 vCPUs (AMD EPYC).", "PBE0 single point, 2 runs (16 atoms, 45 k-points, spin-polarised): 8.4 to 8.8 min each on 16 vCPUs (AMD EPYC).", "PBE0 relaxation (16 atoms, 45 k-points, spin-polarised, 5 steps): 17 min on 16 vCPUs (AMD EPYC).", "Together these used 28 vCPU-hours."]}}